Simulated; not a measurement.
{"formula": "La6WO12", "space_group": "R-3", "property": "point defect", "of": {"defect": "C on O's site", "site": ["O", "18f", 0.04, 0.8649, 0.8937]}, "method": {"name": "r²SCAN supercell at one k-point, searched from several starting structures in PBEsol, relaxed in VASP, given its energies by single points in our DFT code, corrected for its size, and set against HSE06's band edges", "program": "VASP 6.6.1 for the supercells' structures, with our DFT code for their energies, our DFT code for the band edges and the permittivity, and pydefect 0.10.1 for the correction", "known_error": "Twenty-four acceptors' levels were 0.26 eV from measured ones on average, and mostly too deep; formation energies were 0.5 eV off for Schottky and Frenkel pairs, nearly all in halides, and a like calculation of neutral oxygen vacancies was 0.8 eV off. All those tests but the oxygen vacancies' had VASP's energies for the supercells, and not our DFT code's. The cells weren't relaxed again in our DFT code, which would usually change the energies only slightly. A capture's relaxation and emission peak are more sensitive to that."}, "notes": ["The remaining notes are on the crystal's structure and ground state.", "In a wide-gap oxide of Ti, V, Nb, Ta, Mo or W, the gap in r²SCAN is typically 0 to 15% below the measured edge of absorption, by our tests."], "caution": "Some of these results are doubtful; see the notes after them.", "values": {"host_band_gap_eV": 4.57, "stable_charges": null, "transition_levels": [{"charges": "+4/+3", "above_valence_band_eV": 0.98, "below_conduction_band_eV": 3.59}, {"charges": "+3/+2", "above_valence_band_eV": 1.52, "below_conduction_band_eV": 3.05}, {"charges": "+2/+1", "above_valence_band_eV": 2.54, "below_conduction_band_eV": 2.03}, {"charges": "+1/0", "above_valence_band_eV": null, "below_conduction_band_eV": null}, {"charges": "0/-2", "above_valence_band_eV": null, "below_conduction_band_eV": null}], "formation_energy_with_fermi_level_at_valence_band_top_eV": {"+4": -3.93, "+3": -2.96, "+2": null, "+1": null, "0": null, "-1": 7.03, "-2": 9.23}, "formation_energy_with_fermi_level_in_mid_gap_eV": null, "growth_for_these_energies": {"favours_the_defect": "most", "chemical_potentials_from_elements_at_0_K_eV": {"C": 0.0, "O": -3.66}, "in_equilibrium_with": ["elemental C", "solid La₂O₃ from the Materials Project", "solid WC from the Materials Project"]}, "unpaired_electrons": {"+4": 0, "+3": 1, "+2": null, "+1": null, "0": 0, "-2": 0}}, "structure": {"cell": {"a": 10.305, "c": 9.935}, "sites": [["La", "18f", 0.0477, 0.7916, 0.6487], ["W", "3a", 0, 0, 0], ["O", "18f", 0.0372, 0.8095, 0.4045], ["O", "18f", 0.04, 0.8649, 0.8937]], "relaxed_in": "r²SCAN", "starting_structure": "a calculated one from the Alexandria database"}, "ground_state": {"method": "r²SCAN", "program": "our DFT code", "energy_above_hull_meV_per_atom": 0, "magnetic_order": "none"}, "notes_on_the_results": {"notes": ["Charges from +4 to −2 were calculated, in a supercell of 57 atoms whose images lie 9.9 Å apart. There, at one mean-value k-point, away from Γ, VASP relaxed 24 defect structures with PBEsol, and then, with r²SCAN, the best at each charge that the defect held. A relaxation stops, often at its first step in the second functional, once it is predicted to gain under 4 meV more in the first or 8 meV in the second, and that gain is counted. One that runs out of steps may have up to 50 meV left. The size correction (after Kumagai and Oba) uses a static permittivity of 20 to 29 by axis. Of two sites it is on the one that is lowest at a charge of −2, by 3.10 eV in PBEsol. Its other charges were started only there, and on another site its levels may differ.", "Aligned by the mean electrostatic potential, HSE06's valence-band top lies 0.66 eV below r²SCAN's, and its conduction-band bottom 0.42 eV above r²SCAN's, whose gap is 3.49 eV with the supercell's settings. These values leave out spin–orbit coupling, which narrows the ground state's gap by 0.10 eV. Unless it is said below, a deep level stays put while those edges move, so its depth changes by that edge's shift.", "The formation energies and levels are from single points in our DFT code with r²SCAN, at the same k-point, on the structures that VASP relaxed: the perfect cell's and the defect's at charges of +4, +3, +2, +1, 0, −1 and −2. The elements' energies are our DFT code's too, as the chemical potentials are. The structures, the spins, the orbitals that decide which states count and the relaxation that follows a capture are VASP's. So are r²SCAN's own gap and band edges above, and the energy by which the perfect crystal traps a carrier, which therefore compares only roughly with the energies here.", "At a charge of −2, it has 1 W at 1.80 Å and 3 La at 2.54 to 2.73 Å, where O had 1 W at 1.95 Å and 3 La at 2.56 to 2.77 Å. At a charge of +1, with one unpaired electron and 49% of the atoms' spin on one C, it has 1 O at 1.39 Å and 1 W at 2.04 Å, where O had 1 W at 1.95 Å and 3 La at 2.56 to 2.77 Å (of which 3 La are now 2.89 to 4.42 Å away), and lies 1.7 Å off the site. At a charge of +2, it has 1 O at 1.29 Å, 1 W at 2.06 Å and 1 La at 2.61 Å, where O had 1 W at 1.95 Å and 3 La at 2.56 to 2.77 Å (of which 2 La are now 3.27 to 3.61 Å away), and lies 1.2 Å off the site. At a charge of +3, with one unpaired electron and 78% of the atoms' spin on one C, one W and one O, it has 1 O at 1.22 Å and 1 La at 2.73 Å, where O had 1 W at 1.95 Å and 3 La at 2.56 to 2.77 Å (of which 2 La are now 3.31 to 3.84 Å away and 1 W is now 2.15 Å away), and lies 1.4 Å off the site. At a charge of +4, it has 2 O at 1.32 to 1.34 Å, where O had 1 W at 1.95 Å and 3 La at 2.56 to 2.77 Å (of which 3 La are now 2.85 to 4.95 Å away and 1 W is now 2.60 Å away), and lies 2.3 Å off the site, and one O atom has moved 0.8 Å towards the defect's site.", "The closed shell at a charge of 0 came out unstable beside a stable open one, from whose structure it wasn't started. So a lower form or spin of it may have been missed, and its energy and levels aren't settled. That charge may be the lowest in mid-gap, so the energy there isn't settled.", "These numbers aren't settled, and are only for information. With the Fermi level at the valence-band top, the formation energy came out at 4.09 eV at a charge of 0.", "O₂ is taken as no richer than at 1000 K and 1 bar, and all else is at 0 K. With the Fermi level near enough to the valence-band top its energy is below zero, so it would form until it had pushed the Fermi level back.", "The size correction reaches 2.0 eV, so the energy at a charge of +4 is less sure. Its structure at a charge of 0 isn't described here, and may differ by bonds that are broken or made. No charge more positive than +4 was calculated, though it may reach one, so a level may be missing, and the formation energy too high. At a charge of +4 it has moved so far that it is really an interstitial beside a vacancy. Only the nearest neighbours are listed, so longer bonds may be left out. In such a compound of W, HSE06's gap may be too wide as well as too narrow, and the levels' depths err with it. The edges' error also passes into the formation energies of charged states, and of those with a shallow or localised carrier.", "With two or more holes, this defect may have a lower structure than the search found, since the atoms around it can then bond or move in more ways than were tried. So the values that this is likeliest to change aren't given, and the others are for the structures that were found."]}, "run_times": {"this_property": ["Our DFT code, r²SCAN single point, 9 runs: from 10 s (19 atoms, 54 k-points) to 1.7 min (57 atoms, 1 k-point, spin-polarised, charged cell) on 4 vCPUs, summing to 8.0 min.", "Our DFT code, HSE06 single point with band energies (19 atoms, 3×3×3 k-mesh, bands at 3 k-points): 98 s on 16 vCPUs (AMD EPYC).", "Our DFT code, r²SCAN single point with band energies (19 atoms, 81 k-points, bands at 4 k-points): 17 s on 4 vCPUs (AMD EPYC).", "Our DFT code, r²SCAN DFPT Γ-point phonons, permittivity and Born charges with their ground state (19 atoms, 54 k-points, further k-points of its own for the field's response): 55 s on 16 vCPUs (AMD EPYC).", "pydefect, finite-size charge corrections, 31 runs: 2 to 4 s each on 4 vCPUs, summing to 82 s.", "Its runs, timed or not, include those on the perfect crystal, and any on an element, but not those behind its hull of competing phases."]}}